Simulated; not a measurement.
{"formula": "CaAg2SnSe4", "space_group": "Imma", "property": "optical response and colour of a metal", "method": {"name": "r²SCAN", "program": "dft", "known_error": "In our tests on 21 metals, its reflectance near 633 nm missed the measured one by 4 percentage points in the median, but by 19 to 28 in copper, TiN and AuAl₂, and in an earlier test by 38 in VN."}, "notes": ["The spectrum is that of independent particles, without local fields or spin–orbit coupling. The free electrons' damping isn't calculated, but taken as 0.1 eV. The transitions between bands are smeared by 0.1 eV, and their lifetimes, which would smooth peaks and dips, are left out.", "A reflectance is a flat surface's at normal incidence, and the colour is that of its mirror reflection in daylight. They and ε are means over polarisations. The film is free-standing and has that mean ε, and the sunlight is AM1.5G. The sphere is far smaller than the wavelength, and a value for a range is a mean over photon energy. The dip is the lowest clear local minimum from 390 to 750 nm, and its place is only rough.", "r²SCAN puts the filled d bands of Ag too high, so any transitions from them begin too low, in a true metal by some tenths of an eV.", "The lowest plasmon is taken as the first energy at which ε₁ rises through zero with an ε₂ under 2, or under 5 if that zero is sharp. The strongest peak of energy loss can lie far higher. Over 8 eV ε₁ often grazes zero, so the plasmon can be many eV wide, and another zero could have counted. Its energy hasn't been tested against measurement."], "structure": {"cell": {"a": 7.923, "b": 8.134, "c": 11.622}, "sites": [["Ag", "4a", 0, 0, 0], ["Ag", "4c", 0.25, 0.25, 0.25], ["Ca", "4b", 0, 0, 0.5], ["Sn", "4d", 0.25, 0.25, 0.75], ["Se", "8h", 0, 0.0028, 0.7505], ["Se", "8i", 0.2389, 0.25, 0.9876]], "relaxed_in": "r²SCAN", "starting_structure": "a calculated one from the Alexandria database"}, "values": {"unscreened_plasma_energy_of_free_electrons_eV": 2.25, "least_unscreened_plasma_energy_over_polarisations_eV": 1.93, "polarisation_of_plasmon_and_onset": "along a", "lowest_plasmon_eV": 15.21, "interband_onset_eV": null, "reflectance_percent": {"450 nm": 30, "550 nm": 34, "633 nm": 31, "650 nm": 30}, "permittivity_at_633_nm": {"ε1": 10, "ε2": 5.5}, "dip_in_reflectance": {"wavelength_nm": 430, "reflectance_percent": 29}, "interband_ε2": {"0.5 eV": 14, "0.75 eV": 7.9, "1 eV": 5.0, "1.25 eV": 4.5, "1.5 eV": 3.8, "2 eV": 5.9, "3 eV": 6.0, "5 eV": 7.3}, "colour_CIELAB": {"L*": 64, "a*": -3, "b*": 4, "C*": 5}, "sunlight_absorbed_by_an_opaque_piece_percent": 68, "daylight_through_a_10_nm_film_percent": 45, "width_of_hyperbolic_range_eV": 0.0, "absorption_of_a_small_sphere_in_water_um2_per_um3": {"400 to 700 nm": 10, "700 to 1350 nm": 6.6}, "mean_interband_ε2_from_800_to_2500_nm": 6.3}, "ground_state": {"method": "r²SCAN", "program": "dft", "energy_above_hull_meV_per_atom": 86, "magnetic_order": "none"}, "notes_on_the_results": {"notes": ["The free electrons' plasma energy is 2.25 eV (2.5 along a, 2.3 along b and 1.9 along c). The plasmon is given for light polarised along a, where the crystal conducts best. That polarisation's ε₁ first rises through zero at 0.92 eV, but with an ε₂ of 5.6 that is too damped to count as a plasmon. The lowest zero that is sharp, or has little loss, is the plasmon at 15.21 eV.", "Up to 8 eV, the mean ε₂ of the transitions between bands has local peaks of 8.3 at 2.3 eV, 11 at 3.6 eV and 9.4 at 6.1 eV. For light polarised along a, the ε₂ of the transitions between bands is already over 1 at 0.3 eV, the lowest energy that is looked at, so no onset is given. A clear window, in which it stays under 1 just above the plasmon, is looked for only where the plasmon lies under 5 eV.", "At 633 nm, depending on the polarisation, it reflects 33% along a, 30% along b and 31% along c, a contrast of 3 points.", "Between 0.5 and 5 eV, a small sphere of it in water absorbs with its most prominent peak at 0.91 eV, where its cross-section for each volume is 12 μm² per μm³ and ε is −2.0 + 5.6i for the polarisation that absorbs most. By 5 eV that cross-section has risen further, to 45. The sphere's plasmon needs ε₁ near −3.5 and a small ε₂.", "From 5.86 eV to 6.21 eV, ε₁ is negative for one polarisation and positive for another, and that is the widest of several such stretches. But to count as hyperbolic it has to be larger in size than ε₂ in both, and no such range is 0.05 eV wide. Within that stretch it comes nearest at 6.04 eV, where ε is 1.1 + 8.3i along a, −1.2 + 8.5i along b and 1.5 + 11i along c."]}, "run_times": {"this_property": ["r²SCAN single point with independent-particle optics (16 atoms, 192 k-points, 96-point k-mesh for the optics, 243 bands, k·p interpolation between the k-points): 88 s on 16 vCPUs (Intel Xeon)."]}}